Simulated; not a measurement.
{"formula": "K5AuP2", "space_group": "P6_3/mmc", "property": "large polarons", "method": {"name": "r²SCAN+rVV10, by Fröhlich's model and Feynman's solution of it, from the band masses, the Born charges and the vibrations at Γ, with the response to a field in r²SCAN", "program": "dft", "known_error": "In our tests on six simple semiconductors and halides, the electrons' coupling lay within 20% of the value that follows from measurements in five (listed by Devreese, arXiv:cond-mat/0004497) and was half of it in CuCl (whose measured phonon we took from memory), and holes, edges of d or f bands and compounds of Pb, Bi or Po weren't tested."}, "notes": ["Spin–orbit coupling is left out. Where an edge is made of the levels of Au, other than s levels, it can change that carrier's mass severalfold, and the other values change with the mass.", "Masses are in electron masses, at the polar phonons' energy from each band edge, and α is the Fröhlich coupling. The model leaves out short-range forces, which can trap a carrier whatever its α."], "caution": "Some of these results are doubtful; see the notes after them.", "values": {"electron_frohlich_coupling": 1.66, "electron_polaron_binding_meV": 29, "electron_polaron_mass_m_e": 0.43, "hole_frohlich_coupling": null, "hole_polaron_binding_meV": null, "hole_polaron_mass_m_e": null, "mean_longitudinal_polar_phonon_meV": 17}, "structure": {"cell": {"a": 5.597, "c": 18.645}, "sites": [["K", "2c", "1/3", "2/3", 0.25], ["K", "4e", 0, 0, 0.1466], ["K", "4f", "1/3", "2/3", 0.049], ["Au", "2d", "1/3", "2/3", 0.75], ["P", "4f", "1/3", "2/3", 0.6221]], "relaxed_in": "r²SCAN+rVV10", "starting_structure": "a measured one from the Crystallography Open Database"}, "ground_state": {"method": "r²SCAN+rVV10", "program": "dft", "energy_above_hull_meV_per_atom": 0, "magnetic_order": "none"}, "notes_on_the_results": {"notes": ["ε∞ is 5.24 and ε₀ is 11.5, and 1/ε∞ − 1/ε₀, as a mean over directions, is 0.0993. The longitudinal polar modes that screen most lie between 7 and 39 meV. One mean stands for them only roughly.", "Electrons, at Γ: the conductivity mass is 0.31, and α uses ⟨√m⟩² = 0.32. Summed over the polar modes, α is 1.66, and with a mean phonon of 17 meV the length √(ħ/2mω) is 26.3 Å. The polaron is bound by 29.2 meV, and its mass is 0.43.", "Holes, at M: by our interpolation, one of their bands is flat, or curves the other way, in some direction, so no mass is given, and the model isn't applied.", "Each band within 0.12 eV of an edge is calculated out to 0.4 Å⁻¹ from it, and interpolated smoothly between the calculated directions. The conductivity mass is from the carriers' mean squared speed in those bands, by Boltzmann's weights. Their kT is set to two fifths of the phonons' energy, so that a parabolic band's current would be carried at that energy.", "For the coupling and the range of masses, a band is taken as a parabola in each direction, which understates α and the polaron's mass where it flattens further out. Where it doesn't reach the phonons' energy, the parabola is fitted where it comes nearest to that, and is rough. In the coupling, a split-off band counts by its Boltzmann factor at 300 K, or is left out if it's over 0.04 eV away and flat in some direction. A polaron's mass is the conductivity mass times the factor that Feynman's whole solution gives for the ellipsoid that best fits its band.", "The lowest vibration at Γ, at 8i cm⁻¹, is too near zero to tell whether the crystal would distort.", "With so narrow a calculated gap, ε∞ and a light band's mass can be far off, and the polarons' values with them.", "The remaining notes are on the crystal's structure and ground state.", "At its size, the gap in r²SCAN+rVV10 is typically 20 to 40% too narrow, by our tests, and can be under half the real one."]}, "run_times": {"this_property": ["r²SCAN+rVV10 finite-difference Γ-point phonons with their ground state, 2 runs (16 atoms): 76 s (72 k-points) and 5.8 min (243 k-points) on 16 vCPUs (Intel Xeon).", "r²SCAN DFPT permittivity and Born charges with their ground state (16 atoms, 72 k-points, further k-points of its own for the field's response): 51 s on 16 vCPUs (AMD EPYC).", "r²SCAN+rVV10 single point with band energies, 2 runs (16 atoms, 72 k-points): 6 s (bands at 42 k-points) and 13 s (bands at 49 k-points) on 16 vCPUs.", "r²SCAN+rVV10 single point with band energies (16 atoms, 72 k-points, bands at 169 k-points): 81 s on 4 vCPUs (Intel Xeon).", "Together these used 2.3 vCPU-hours."]}}